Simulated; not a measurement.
{"formula": "Ba2Au3ZnBi4", "space_group": "P-4m2", "property": "relaxed structure and formation energy", "method": {"name": "r²SCAN+rVV10", "program": "dft"}, "notes": ["A learned potential took the relaxation's first steps, and DFT finished it. No distortion of lower symmetry was looked for, except any that an order of spins or orbitals brings, so the crystal may be unstable against one.", "The hull is built from a list of measured and predicted phases of these elements, in the same method. Most of those were relaxed by a learned potential and then loosely by DFT, which in a few left the potential's cell as it was.", "In our tests the cohesive energies of 22 transition metals missed by 0.4 eV per atom on average, and a compound carries its elements' errors in proportion.", "Without spin–orbit coupling, which lowers free atoms of Tl, Pb, Bi and Po, the cohesive energy is too high.", "The states at the Fermi level are averaged over about 0.1 eV.", "A label such as Au1 counts that element's sites, in the structure's order.", "The formation energy is relative to bcc Ba, fcc Au, hcp Zn and rhombohedral Bi.", "Our list of phases has no other structure of this formula, so none was compared."], "values": {"formation_energy_eV_per_atom": -0.533, "energy_above_hull_meV_per_atom": 64, "cohesive_energy_eV_per_atom": 3.31, "band_gap_eV": 0.0, "states_at_fermi_level_per_eV_per_atom": 0.21, "unenhanced_sommerfeld_coefficient_mJ_per_K2_per_mol_of_atoms": 0.5, "density_g_per_cm3": 10.31, "volume_Å3_per_atom": 28.47, "magnetic_order": "none", "formation_energy_with_spin_orbit_eV_per_atom": -0.505, "band_gap_with_spin_orbit_eV": 0.0, "states_at_fermi_level_with_spin_orbit_per_eV_per_atom": 0.25, "dimensions_of_bonding": 3, "is_polar": false, "nearest_neighbours_Å": {"Au–Bi": 2.77, "Zn–Bi": 2.87, "Ba–Au": 3.67}, "neighbours": {"Ba": "6 Au (2 at 3.67 and 4 at 3.84 Å), 2 Zn at 3.67 Å and 8 Bi (4 at 3.77 and 4 at 3.89 Å) [1 more Bi at 4.08 Å]", "Au1": "4 Bi at 2.87 Å, 4 Zn at 3.54 Å and 4 Ba at 3.67 Å", "Au2": "5 Bi (1 at 2.77 and 4 at 2.92 Å) and 4 Ba at 3.84 Å", "Zn": "4 Bi at 2.87 Å, 4 Au at 3.54 Å and 4 Ba at 3.67 Å", "Bi1 and Bi2": "4 Au at 2.92 Å, 4 Bi at 3.54 Å and 4 Ba at 3.89 Å [distorted cuboctahedron]", "Bi3": "3 Au (1 at 2.77 and 2 at 2.87 Å), 2 Zn at 2.87 Å and 4 Ba at 3.77 Å [1 more Ba at 4.08 Å]"}, "lowest_mixture_of_other_formulas": [{"formula": "BaAuBi", "space_group": "P6_3/mmc", "share_of_atoms": 0.6, "formation_energy_eV_per_atom": -0.918}, {"formula": "AuZn", "space_group": "P2_13", "share_of_atoms": 0.2, "formation_energy_eV_per_atom": -0.229, "structure_is_by_analogy": true}, {"formula": "Bi", "share_of_atoms": 0.2}], "energy_above_that_mixture_meV_per_atom": 64}, "structure": {"cell": {"a": 5.013, "c": 11.327}, "sites": [["Ba", "2g", 0, 0.5, 0.2371], ["Au", "1a", 0, 0, 0], ["Au", "2g", 0, 0.5, 0.6318], ["Zn", "1b", 0.5, 0.5, 0], ["Bi", "1c", 0.5, 0.5, 0.5], ["Bi", "1d", 0, 0, 0.5], ["Bi", "2g", 0, 0.5, 0.8768]], "relaxed_in": "r²SCAN+rVV10", "before_relaxation": {"source": "a calculated one from the Alexandria database", "space_group": "P-4m2", "cell": {"a": 5.056, "c": 11.708}, "sites": [["Ba", "2g", 0, 0.5, 0.2409], ["Au", "1a", 0, 0, 0], ["Au", "2g", 0, 0.5, 0.6341], ["Zn", "1b", 0.5, 0.5, 0], ["Bi", "1c", 0.5, 0.5, 0.5], ["Bi", "1d", 0, 0, 0.5], ["Bi", "2g", 0, 0.5, 0.8747]]}}, "notes_on_the_results": {"notes": ["The values with spin–orbit coupling rest on a further run, with no atom moved. All the others leave it out. In our tests on four compounds of Pb, formation energies lay 0.12 eV per atom below measured enthalpies on average without the coupling, and 0.03 below with it. The coupling's change in the states at the Fermi level is only rough, above all near a band's edge, since its tetrahedra aren't corrected for the bands' curvature.", "The AuZn in the mixture lies 6 meV per atom below a measured form, which is in space group Pm-3m (COD 1510322).", "No lower state came from starting with parallel or opposed spins."], "on_the_method": {"known_error": "On compounds with a large volume per atom in our tests, it missed measured formation enthalpies by 0.06 eV per atom and volumes by 1.7% on average. Its competing phases and elements may have used any of our builds. Put on one zero, their energies agreed within 0.13 meV per atom in nine of ten, but about one magnetic run in fifty ended in another state."}}, "run_times": {"relaxation_and_ground_state": ["The learned potential PET-MAD, first guess at the structure, which DFT may not use (10 atoms): 10 s on 4 vCPUs (AMD EPYC).", "r²SCAN+rVV10 single point, 9 runs (10 atoms): from 13 s (147 k-points, light settings) to 27 s (294 k-points) on 4 vCPUs, summing to 3.0 min.", "r²SCAN+rVV10 single point, 2 runs (20 atoms, spin-polarised, light settings): 18 s (64 k-points) and 25 s (75 k-points) on 16 vCPUs (AMD EPYC).", "r²SCAN+rVV10 relaxation, 2 runs (10 atoms): 15 s (128 k-points, 6 steps) and 21 s (294 k-points, 5 steps) on 16 vCPUs (AMD EPYC).", "r²SCAN+rVV10 single point with band energies (10 atoms, 192 k-points, bands at 102 k-points): 20 s on 16 vCPUs (AMD EPYC).", "r²SCAN+rVV10 single point with density of states (10 atoms, 64 k-points, 512-point k-mesh for the density of states): 14 s on 16 vCPUs (Intel Xeon).", "r²SCAN+rVV10+SOC single point with density of states (10 atoms, 64 k-points, 512-point k-mesh for the density of states): 34 s on 16 vCPUs (AMD EPYC).", "Together these used 52 vCPU-minutes."]}}